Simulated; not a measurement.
{"material": "Mo₀.₇₅W₀.₂₅S₂ on WSSe", "family": "stacked monolayers of transition-metal dichalcogenides", "design": {"first": "WSSe", "second": "Mo0.75W0.25S2"}, "what": "The band offsets of one monolayer on another. The barrier for an electron is the second sheet's conduction edge less the first's, and for a hole the first's valence edge less the second's. Where a sheet's two faces are of different elements, the one named last faces the other sheet. A polar sheet's free structure may be given either way up. No sheet's stability was tested. Structures are Cartesian, in Å.", "method": "Each free sheet is relaxed in r²SCAN+rVV10 within its structure type, after a rough relaxation in PBEsol. Its band edges against the vacuum are HSE06's, with r²SCAN's shift by spin–orbit coupling. A slightly strained common cell, relaxed in r²SCAN+rVV10, adds the dipole that joining makes. It stands for a twisted or incommensurate stack, on which the spacing and binding depend. The sheets' mixing of states and screening of each other are left out, as are excitons, and an alloy is one ordered cell. All is in VASP, without spin polarisation.", "check_against_measurements": {"summary": "Five measured barriers for electrons, all between dichalcogenides of Mo, W or Pt, were missed by 0.07 eV on average, and the difference between two that share a sheet by 0.13 eV, against 0.29 for predicting no change. Three are differences of excitons' energies that neglect their binding, so are probably too small (Baranowski 2017, Catanzaro 2023, Zhao 2024), one is converted from a valence offset (Li 2021, with Goryca 2019's gaps), and the only one from tunnelling spectra was missed by 0.26 eV (Zhang 2025). No polar sheet, no sheet of Zr, Hf or Pd, and no gap or binding energy was checked.", "properties": {"barrier for electrons": {"bar": "missed, with only five measured junctions and four independent changes, where it asks for six of each (their error in a change was 0.13 eV, against 0.29 for predicting none)", "least_change_taken_as_resolved": "0.3 eV"}}, "failed": {"barrier for holes": "an error in a change of 1.12 eV, against a bar of 0.35 and 1.07 for predicting no change, mostly through three doubtful measurements among nine"}}, "first": {"name": "WSSe", "formula": "WSeS", "structure_type": "trigonal prisms, like MoS₂", "edges_against_the_facing_vacuum_eV": {"r2SCAN": {"valence": -5.272, "conduction": -3.432}, "HSE06": {"valence": -5.459, "conduction": -3.272}, "HSE06_with_spin_orbit_shift": {"valence": -5.229, "conduction": -3.325}}, "edges_in_this_cell's_zone": ["K", "K"], "gap_eV": 1.904, "least_direct_gap_eV": 1.904, "vacuum_rise_from_far_to_facing_side_eV": -0.709, "before_relaxing": {"symbols": ["S", "W", "Se"], "cell": [[3.1702, 0.0, 0.0], [-1.5851, 2.745474, 0.0], [0.0, 0.0, 17.387262]], "positions": [[0.0, 1.830316, 7.0], [0.0, 0.0, 8.583144], [0.0, 1.830316, 10.387262]]}, "relaxed": {"symbols": ["S", "W", "Se"], "cell": [[3.237731, 0.0, 0.0], [-1.618866, 2.803957, 0.0], [0.0, 0.0, 17.230382]], "positions": [[-0.0, 1.869305, 7.0], [-0.0, 0.0, 8.529773], [-0.0, 1.869305, 10.230382]]}}, "second": {"name": "Mo0.75W0.25S2", "formula": "Mo3WS8", "structure_type": "trigonal prisms, with the metals ordered in a 2×2 cell", "edges_against_the_facing_vacuum_eV": {"r2SCAN": {"valence": -6.063, "conduction": -4.268}, "HSE06": {"valence": -6.303, "conduction": -4.122}, "HSE06_with_spin_orbit_shift": {"valence": -6.196, "conduction": -4.132}}, "edges_in_this_cell's_zone": ["K", "K"], "gap_eV": 2.064, "least_direct_gap_eV": 2.064, "vacuum_rise_from_far_to_facing_side_eV": 0.0, "before_relaxing": {"symbols": ["S", "Mo", "S", "S", "Mo", "S", "S", "Mo", "S", "S", "W", "S"], "cell": [[6.3142, 0.0, 0.0], [-3.1571, 5.468258, 0.0], [0.0, 0.0, 17.153204]], "positions": [[-0.0, 1.822753, 7.0], [0.0, 0.0, 8.576602], [-0.0, 1.822753, 10.153204], [-1.57855, 4.556881, 7.0], [-1.57855, 2.734129, 8.576602], [-1.57855, 4.556881, 10.153204], [3.1571, 1.822753, 7.0], [3.1571, 0.0, 8.576602], [3.1571, 1.822753, 10.153204], [1.57855, 4.556881, 7.0], [1.57855, 2.734129, 8.576602], [1.57855, 4.556881, 10.153204]]}, "relaxed": {"symbols": ["S", "Mo", "S", "S", "Mo", "S", "S", "Mo", "S", "S", "W", "S"], "cell": [[6.349669, 0.0, 0.0], [-3.174834, 5.498974, 0.0], [0.0, 0.0, 17.115936]], "positions": [[0.002438, 1.834399, 7.001207], [-3.170105, 5.496244, 8.557968], [0.002438, 1.834399, 10.114729], [-1.587417, 4.582479, 7.0], [-1.587417, 2.754948, 8.557968], [-1.587417, 4.582479, 10.115936], [3.172396, 1.834399, 7.001207], [-0.00473, 5.496244, 8.557968], [3.172396, 1.834399, 10.114729], [1.587417, 4.579663, 7.001207], [1.587417, 2.749487, 8.557968], [1.587417, 4.579663, 10.114729]]}}, "alignment": "type II, with electrons in Mo₀.₇₅W₀.₂₅S₂ and holes in WSSe, 1.18 eV apart", "barriers_from_first_into_second_eV": {"electron": -0.725, "hole": 0.886}, "stack": {"principal_strains": [[-0.0285, -0.0285], [0.0312, 0.0312]], "spacing_A": 3.5, "rigid_binding_meV_per_A2": 18.02, "rise_of_second_sheet_by_the_dipole_eV": 0.082, "before_relaxing": {"symbols": ["S", "W", "Se", "S", "W", "Se", "S", "W", "Se", "S", "W", "Se", "S", "W", "Se", "S", "W", "Se", "S", "W", "Se", "S", "W", "Se", "S", "W", "Se", "S", "W", "Se", "S", "W", "Se", "S", "W", "Se", "S", "W", "Se", "S", "Mo", "S", "S", "Mo", "S", "S", "Mo", "S", "S", "W", "S", "S", "Mo", "S", "S", "Mo", "S", "S", "Mo", "S", "S", "W", "S", "S", "Mo", "S", "S", "Mo", "S", "S", "Mo", "S", "S", "W", "S"], "cell": [[11.340913, 0.0, 0.0], [-5.670456, 9.821517, 0.0], [0.0, 0.0, 23.685318]], "positions": [[-1.308567, 7.806847, 7.0], [-2.617134, 9.066016, 8.529773], [-1.308567, 7.806847, 10.230382], [1.744756, 7.051345, 7.0], [0.436189, 8.310515, 8.529773], [1.744756, 7.051345, 10.230382], [4.798079, 6.295844, 7.0], [3.489512, 7.555013, 8.529773], [4.798079, 6.295844, 10.230382], [7.851402, 5.540343, 7.0], [6.542835, 6.799512, 8.529773], [7.851402, 5.540343, 10.230382], [-0.436189, 4.784841, 7.0], [-1.744756, 6.044011, 8.529773], [-0.436189, 4.784841, 10.230382], [2.617134, 4.02934, 7.0], [1.308567, 5.288509, 8.529773], [2.617134, 4.02934, 10.230382], [5.670457, 3.273839, 7.0], [4.36189, 4.533008, 8.529773], [5.670457, 3.273839, 10.230382], [8.72378, 2.518337, 7.0], [7.415213, 3.777507, 8.529773], [8.72378, 2.518337, 10.230382], [0.436189, 1.762836, 7.0], [-0.872378, 3.022005, 8.529773], [0.436189, 1.762836, 10.230382], [3.489512, 1.007335, 7.0], [2.180945, 2.266504, 8.529773], [3.489512, 1.007335, 10.230382], [6.542835, 0.251833, 7.0], [5.234268, 1.511003, 8.529773], [6.542835, 0.251833, 10.230382], [3.925701, 9.317849, 7.0], [8.28759, 0.755501, 8.529773], [3.925701, 9.317849, 10.230382], [-4.361889, 8.562348, 7.0], [0.0, 0.0, 8.529773], [-4.361889, 8.562348, 10.230382], [5.032478, 1.806919, 16.684111], [0.307185, 6.722555, 15.12735], [5.032478, 1.806919, 13.570589], [-0.635076, 8.354597, 16.685318], [0.307185, 9.986641, 15.12735], [-0.635076, 8.354597, 13.569382], [2.201604, 3.441325, 16.684111], [-2.519596, 8.354597, 15.12735], [2.201604, 3.441325, 13.570589], [2.201604, 0.172514, 16.684111], [3.145229, 1.806919, 15.12735], [2.201604, 0.172514, 13.570589], [-0.637979, 5.080759, 16.684111], [0.307184, 0.174876, 15.12735], [-0.637979, 5.080759, 13.570589], [-0.635076, 1.806919, 16.685318], [0.307184, 3.438962, 15.12735], [-0.635076, 1.806919, 13.569382], [-3.468852, 6.715164, 16.684111], [8.821317, 1.806919, 15.12735], [-3.468852, 6.715164, 13.570589], [7.872061, 3.446353, 16.684111], [-2.525228, 5.080758, 15.12735], [7.872061, 3.446353, 13.570589], [5.032478, 8.354598, 16.684111], [5.977641, 3.448715, 15.12735], [5.032478, 8.354598, 13.570589], [5.03538, 5.080758, 16.685318], [5.977641, 6.712801, 15.12735], [5.03538, 5.080758, 13.569382], [2.201605, 9.989003, 16.684111], [3.150861, 5.080758, 15.12735], [2.201605, 9.989003, 13.570589], [2.201605, 6.720192, 16.684111], [3.145229, 8.354598, 15.12735], [2.201605, 6.720192, 13.570589]]}, "relaxed": {"symbols": ["S", "W", "Se", "S", "W", "Se", "S", "W", "Se", "S", "W", "Se", "S", "W", "Se", "S", "W", "Se", "S", "W", "Se", "S", "W", "Se", "S", "W", "Se", "S", "W", "Se", "S", "W", "Se", "S", "W", "Se", "S", "W", "Se", "S", "Mo", "S", "S", "Mo", "S", "S", "Mo", "S", "S", "W", "S", "S", "Mo", "S", "S", "Mo", "S", "S", "Mo", "S", "S", "W", "S", "S", "Mo", "S", "S", "Mo", "S", "S", "Mo", "S", "S", "W", "S"], "cell": [[11.340913, 0.0, 0.0], [-5.670456, 9.821517, 0.0], [0.0, 0.0, 23.85669]], "positions": [[-1.309072, 7.806395, 7.000371], [-2.618017, 9.066036, 8.564075], [-1.310607, 7.80468, 10.298904], [1.744435, 7.051807, 7.000139], [0.434543, 8.310712, 8.562864], [1.741958, 7.05308, 10.296593], [4.798102, 6.295532, 7.001354], [3.489327, 7.555835, 8.563423], [4.797595, 6.297261, 10.301323], [7.850912, 5.540066, 7.001487], [6.542699, 6.799864, 8.564355], [7.851691, 5.537403, 10.300985], [-0.435824, 4.784681, 7.0], [-1.744956, 6.043147, 8.562583], [-0.434794, 4.783095, 10.295442], [2.617581, 4.029134, 7.001123], [1.308784, 5.289125, 8.561586], [2.618975, 4.031909, 10.297905], [5.670476, 3.273824, 7.001795], [4.363059, 4.533322, 8.563841], [5.671166, 3.274217, 10.303623], [8.723383, 2.518326, 7.001455], [7.415001, 3.776664, 8.564405], [8.724591, 2.516478, 10.301889], [0.435825, 1.762259, 7.000672], [-0.871672, 3.020573, 8.562612], [0.438393, 1.763121, 10.300462], [3.489819, 1.007455, 7.001514], [2.181357, 2.26627, 8.563441], [3.49027, 1.008408, 10.302503], [6.542689, 0.252186, 7.001648], [5.234221, 1.511742, 8.564658], [6.540475, 0.252105, 10.302299], [3.926224, 9.317568, 7.000879], [8.287611, 0.75507, 8.564242], [3.924594, 9.318468, 10.302255], [-4.362062, 8.562824, 7.000881], [4.8e-05, -0.000281, 8.565581], [-4.361951, 8.562037, 10.302572], [5.028509, 1.806673, 16.854324], [0.30636, 6.724768, 15.328359], [5.030297, 1.806464, 13.797788], [-0.635797, 8.354268, 16.85669], [5.977143, 0.163581, 15.327761], [-0.631339, 8.357444, 13.79981], [2.203078, 3.43823, 16.854387], [-2.517367, 8.354903, 15.326913], [2.202392, 3.435924, 13.803197], [2.203174, 0.175594, 16.853732], [3.145069, 1.80612, 15.327068], [2.203923, 0.176142, 13.798945], [-0.641832, 5.080618, 16.854944], [0.305847, 0.17663, 15.326486], [-0.641958, 5.082708, 13.805778], [-0.635661, 1.806761, 16.856561], [0.305439, 3.43678, 15.3281], [-0.637516, 1.807876, 13.798483], [-3.467367, 6.712049, 16.854098], [8.823058, 1.80738, 15.327431], [-3.466041, 6.714452, 13.800238], [7.873833, 3.449679, 16.853833], [-2.526335, 5.081218, 15.327204], [7.872508, 3.450935, 13.798972], [5.02856, 8.354494, 16.8543], [5.97611, 3.450277, 15.327668], [5.030294, 8.353776, 13.799077], [5.034512, 5.080685, 16.856496], [5.976226, 6.710823, 15.326704], [5.036306, 5.078442, 13.797135], [7.87373, 0.164351, 16.854056], [3.1531, 5.079996, 15.327921], [7.875721, 0.165705, 13.799073], [2.203164, 6.72337, 16.854235], [3.145603, 8.354845, 15.326711], [2.206417, 6.721365, 13.804258]]}}, "run_times": ["r²SCAN+rVV10 relaxation of a free sheet in VASP, on 10×10 k-points (3 atoms): 328 s on 16 vCPUs (Intel Xeon).", "r²SCAN and HSE06 bands of a free sheet in VASP, on 18×18 k-points (3 atoms): 591 s on 16 vCPUs (AMD EPYC).", "r²SCAN bands of a free sheet with spin–orbit coupling in VASP, on 36×36 k-points (3 atoms): 524 s on 16 vCPUs (AMD EPYC).", "r²SCAN+rVV10 relaxation of a free sheet in VASP, on 5×5 k-points (12 atoms): 1,232 s on 16 vCPUs (AMD EPYC).", "r²SCAN and HSE06 bands of a free sheet in VASP, on 6×6 k-points (12 atoms): 206 s on 60 vCPUs (Intel Xeon).", "r²SCAN bands of a free sheet with spin–orbit coupling in VASP, on 6×6 k-points (12 atoms): 203 s on 60 vCPUs (Intel Xeon).", "r²SCAN+rVV10 search for the stack's spacing in VASP, on 2×2 k-points (75 atoms): 2,418 s on 60 vCPUs (Intel Xeon).", "r²SCAN+rVV10 relaxation of the stack in VASP, on 2×2 k-points (75 atoms): 5,261 s on 60 vCPUs (AMD EPYC).", "r²SCAN+rVV10 energy and dipole of the stack in VASP, on 2×2 k-points (75 atoms): 507 s on 60 vCPUs (Intel Xeon).", "r²SCAN+rVV10 energy and dipole of the stack's lower sheet in VASP, on 2×2 k-points (39 atoms): 532 s on 60 vCPUs (AMD EPYC).", "r²SCAN+rVV10 energy and dipole of the stack's upper sheet in VASP, on 2×2 k-points (36 atoms): 263 s on 60 vCPUs (Intel Xeon)."]}